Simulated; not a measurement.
{"formula": "CsRbNaAs", "space_group": "P-3m1", "property": "orbital make-up of the electronic states", "method": {"name": "r²SCAN+rVV10, with Löwdin's projections of the states", "program": "our DFT code", "known_error": "In our tests on 61 crystals, our DFT code and VASP agreed within 0.05 eV on a centre and 1 point on a share nine times in ten, but another choice of orbitals often changes a share by 10 to 60% of itself, and typically moves a centre by 0.1 eV, or by 0.3 for an early metal's d and 0.7 for a metal's p."}, "notes": ["Our DFT code projects the states on free atoms' orbitals, made orthogonal by Löwdin's method, and our own script averages over energy, so counts and shares are approximate.", "A shell's centre is the mean energy of the middle 80% of its filled states, over all its element's atoms, and its marks are the means around their 10% and 90% points. Its count includes its share of the bonds, so a formally empty shell has one too.", "Energies are from the valence-band top, and states are counted down to −17 eV. A shell may have gaps between its marks, so its centre is a mean and needn't be a level. Weight in a distant band can pull a mark far out, and the centre too.", "The shares of the highest filled and the lowest empty state are means over any states that are degenerate with them. Those within 0.3 eV can differ, since a flatter band nearby can outweigh that state.", "The empty d shell of Cs isn't projected on, so the other atoms' shares take in part of that weight.", "These states are calculated without spin–orbit coupling, which would split Cs 5p and Rb 4p."], "caution": "Some of these results are doubtful; see the notes after them.", "structure": {"cell": {"a": 5.411, "c": 11.697}, "sites": [["Cs", "2d", "1/3", "2/3", 0.0947], ["Rb", "2d", "1/3", "2/3", 0.4177], ["Na", "2c", 0, 0, 0.2663], ["As", "2d", "1/3", "2/3", 0.7367]], "relaxed_in": "r²SCAN+rVV10", "starting_structure": "a calculated one from the Open Quantum Materials Database"}, "values": {"filled_shells": {"Cs 5p": {"electrons_per_atom": 5.9, "centre_eV": -9.62, "lower_mark_eV": -10.1, "upper_mark_eV": -9.0}, "Rb 4p": {"electrons_per_atom": 6.0, "centre_eV": -12.02, "lower_mark_eV": -12.3, "upper_mark_eV": -11.8}, "As 4s": {"electrons_per_atom": 1.8, "centre_eV": -8.36, "lower_mark_eV": -9.3, "upper_mark_eV": -8.3}, "As 4p": {"electrons_per_atom": 4.8, "centre_eV": -0.36, "lower_mark_eV": -1.0, "upper_mark_eV": -0.1}}, "shares_within_0.3_eV_of_the_valence_band_top_percent": {"As 4p": 89, "the rest": 11}, "shares_within_0.3_eV_of_the_conduction_band_bottom_percent": {"As 4s": 17, "As 4p": 11, "the rest": 72}, "shares_of_the_highest_filled_state_percent": {"As 4p": 94, "the rest": 6}, "shares_of_the_lowest_empty_state_percent": {"As 4s": 19, "the rest": 80}}, "ground_state": {"method": "r²SCAN+rVV10", "program": "our DFT code", "energy_above_hull_meV_per_atom": 0, "magnetic_order": "none"}, "notes_on_the_results": {"notes": ["The highest energy at which Cs 5p holds most of the states is −9.20 eV, and the next band begins 0.65 eV above that. The highest energy at which Rb 4p holds most of the states is −11.75 eV, and the next band begins 1.50 eV above that.", "The rest of the states lies in shells that aren't named, such as most elements' outer s, or in no orbital, as between the atoms. At the conduction-band bottom it is so large that the named shells are a poor description. Most metals' empty p shells aren't projected on, so their neighbours' counts and shares take in part of that weight.", "The remaining notes are on the crystal's structure and ground state.", "The crystal's strongest bonds, judged by their lengths, formed layers before its relaxation, and now form a three-dimensional network.", "At its size, the gap in r²SCAN+rVV10 is typically 20 to 40% too narrow, by our tests, and can be under half the real one."]}, "run_times": {"this_property": ["Our DFT code, r²SCAN+rVV10 single point with density of states (8 atoms, 108 k-points, 720-point k-mesh for the density of states): 18 s on 16 vCPUs (Intel Xeon)."]}}